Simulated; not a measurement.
{"formula": "Ba4Mn3HfO12", "space_group": "R-3m", "property": "magnetic ground state among collinear orders", "method": {"name": "r²SCAN+U (U = 1.7 eV on Mn)", "program": "dft", "known_error": "On oxides and halides with a U in our tests, it told rightly whether a magnet has a net moment or is an antiferromagnet in 158 of 184, missed measured ordered moments by 0.3 μB on average, and gave an order to 10 of 11 that really have none. Its competing phases and elements may have used one too. Put on one zero, their energies agreed within 0.13 meV per atom in nine of ten, but about one magnetic run in fifty ended in another state."}, "notes": ["The moments are spins alone, and a site's is that within a sphere whose radius is about 0.4 of its atom's shortest bond.", "A label such as Mn1 counts that element's sites, in the structure's order.", "The values with spin–orbit coupling rest on a further run, with no atom moved and the spins started along c. All the others leave it out.", "In our tests on oxides, the gap in r²SCAN with a U missed measured ones by 0.5 eV on average, and was about as often too wide as too narrow."], "caution": "Some of these results are doubtful; see the notes after them.", "structure": {"cell": {"a": 5.732, "c": 28.128}, "sites": [["Ba", "6c", 0, 0, 0.2145], ["Ba", "6c", 0, 0, 0.3708], ["Mn", "3a", 0, 0, 0], ["Mn", "6c", 0, 0, 0.0889], ["Hf", "3b", 0, 0, 0.5], ["O", "18h", 0.1466, 0.8534, 0.9568], ["O", "18h", 0.1614, 0.8386, 0.1247]], "relaxed_in": "r²SCAN+U (U = 1.7 eV on Mn)", "starting_structure": "a guess, made by putting other elements into another crystal's structure, and relaxing or resizing it with learned potentials"}, "values": {"magnetic_order": "antiferromagnetic", "kind_of_order_is_decided_in_this_method": true, "net_moment_μB_per_formula_unit": 0.0, "site_moments_μB": {"Mn1": [2.54, -2.54], "Mn2": [2.57, -2.57]}, "with_spin_orbit": {"sizes_of_spin_moments_μB": {"Mn": 2.56}}, "without_it_on_the_same_k_points": {"sizes_of_spin_moments_μB": {"Mn": 2.56}}, "list_of_orders": [{"order": "the ground state's order (spins opposed in all of the Mn1–Mn2 pairs at 2.52 Å and all of the Mn2–Mn2 pairs at 5.47 Å)", "energy_meV_per_magnetic_atom": -27}, {"order": "spins opposed in all of the Mn1–Mn2 pairs at 2.52 Å and 2/3 of the Mn2–Mn2 pairs at 5.47 Å", "energy_meV_per_magnetic_atom": -26}, {"order": "spins opposed in all of the Mn1–Mn2 pairs at 2.52 Å and 1/3 of the Mn2–Mn2 pairs at 5.47 Å", "energy_meV_per_magnetic_atom": -25}, {"order": "parallel spins", "energy_meV_per_magnetic_atom": 0}]}, "ground_state": {"method": "r²SCAN+U", "program": "dft", "energy_above_hull_meV_per_atom": 0}, "notes_on_the_results": {"notes": ["By their coarse meshes of k-points, the list's energies can be several meV off.", "Spins are opposed in all of the Mn1–Mn2 pairs at 2.50 Å. The spins form alternating (001) layers, 2.5 to 4.4 Å apart.", "This is the lowest state found from 12 collinear starts. The list's distances and energies, per Mn, are from rougher runs with fewer k-points, on the structure relaxed from parallel spins. With the two compared states relaxed and with the full k-points, this state lies 29 meV per Mn below parallel spins. The list leaves out further states, from −19.6 up."]}}